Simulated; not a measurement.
{"formula": "Y3Ga5O12", "space_group": "Ia-3d", "property": "relaxed structure and ground state", "method": {"name": "r²SCAN+D3", "program": "dft", "in_general": "The crystal is relaxed with density functional theory in a plane-wave PAW code, using r²SCAN+D3, with spin. That is r²SCAN, a meta-GGA functional, with the D3(BJ) correction for dispersion forces. DFT starts from a learned potential's guess (PET-MAD or PET-OMat) where that lies near the starting structure, and from the starting structure too where the guess goes far. A few collinear magnetic orders are tried wherever a moment survives, and the relaxation keeps the starting symmetry unless such an order lowers it. All this is at 0 K, for perfectly ordered crystals, without zero-point energy, spin–orbit coupling or a Hubbard U. D3 adds an attraction between pairs of atoms, whose strength goes by their elements and their numbers of neighbours. It is used with Becke–Johnson damping and without its three-body term. D4 has one, but its pair terms differ too, since they depend on charges and have other fitted numbers. In the binding between layers, chains or molecules, that difference outweighed the triples in about half of 38 crystals that we compared. For some elements the pairs' strength can change abruptly with the number of neighbours, which put steps of up to 75 meV per atom in the energies of their measured crystals as we scaled the cells. Such steps turned up with Cr, Mn, Fe, Co, Ni, Ge, Mo, Tc, Ru, Pd, In, Sn, W, Re, Tl and Pb, though seldom with some of them."}, "values": {"volume_Å3_per_atom": 11.48, "density_g_per_cm3": 5.84, "formation_energy_eV_per_atom": -2.864, "band_gap_eV": 4.33, "least_direct_gap_eV": 4.33, "magnetic_order": "none"}, "structure": {"cell": {"a": 12.248}, "sites": [["Y", "24c", 0.125, 0, 0.25], ["Ga", "16a", 0, 0, 0], ["Ga", "24d", 0.375, 0, 0.25], ["O", "96h", 0.0277, 0.0555, 0.6499]], "relaxed_in": "r²SCAN+D3", "starting_structure": "a measured one from the Crystallography Open Database", "before_relaxation": {"space_group": "Ia-3d", "cell": {"a": 12.273}, "sites": [["Y", "24c", 0.125, 0, 0.25], ["Ga", "16a", 0, 0, 0], ["Ga", "24d", 0.375, 0, 0.25], ["O", "96h", 0.0274, 0.0546, 0.6493]]}}, "measured": ["Measured at an unlisted temperature: a = 12.273 Å (Nakatsuka et al., Acta Crystallographica B, 1995; COD 2101373). The relaxed volume is 0.6% smaller. In the measured cell, the relaxed fractional coordinates put every atom within 0.02 Å of its measured place."], "notes_on_the_results": {"notes": ["Relaxed Y₃Ga₅O₁₂: space group Ia-3d, 80 atoms in the primitive cell, 11.48 Å³ per atom, 5.84 g/cm³", "Neighbours: Y has 8 O (4 at 2.34 and 4 at 2.43 Å). Ga1 has 6 O at 1.99 Å [GaO₆ octahedron, angles 84 to 96°]. Ga2 has 4 O at 1.84 Å [GaO₄ tetrahedron, angles 99 to 115°]. O has 2 Ga at 1.84 and 1.99 Å (127° apart) and 2 Y at 2.34 and 2.43 Å. The shortest Y–Ga distance is 3.06 Å, Ga–Ga 3.42 Å and Y–Y 3.75 Å.", "Formation energy: −2.864 eV per atom, from hcp Y (space group P6_3/mmc, ferromagnetic in r²SCAN+D3, unlike the real metal; the moments lower it by about 40 meV per atom), α-Ga (space group Cmce) and O₂ molecules.", "Magnetism: no moments survive from a start with parallel spins.", "Band gap (r²SCAN+D3): 4.33 eV, direct, at Γ."]}, "run_times": {"this_calculation": ["The learned potential PET-MAD, first guess at the structure, which DFT may not use (80 atoms): 13 s on 4 vCPUs (AMD EPYC).", "r²SCAN+D3 single point, 2 runs (80 atoms): 15 s (4×4×4 k-mesh) and 38 s (3×3×3 k-mesh, spin-polarised) on 16 vCPUs (AMD EPYC).", "r²SCAN+D3 relaxation (80 atoms, 3×3×3 k-mesh, 5 steps): 54 s on 16 vCPUs (AMD EPYC).", "r²SCAN+D3 single point with band energies, 2 runs (80 atoms, 3×3×3 k-mesh): 13 s (bands at 2 k-points) and 18 s (bands at 8 k-points) on 16 vCPUs (AMD EPYC).", "s-dftd3, D3 dispersion energies at several volumes (80 atoms): 2 s on 4 vCPUs (AMD EPYC).", "Together these used 38 vCPU-minutes."]}}